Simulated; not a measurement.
{"formula": "Cu2ZrSn2S5", "space_group": "C2/m", "property": "effective masses", "method": {"name": "r²SCAN without spin–orbit coupling or phonons, as the bare bands' conductivity masses, averaged over each edge's carriers at 300 K", "program": "The DFT code and BoltzTraP2 26.3.1"}, "notes": ["A carrier's mass is the harmonic mean over directions.", "The distance to the next band is the least at one k-point, among the states within 0.1 eV of the edge.", "Spin–orbit coupling on its heavy atoms can change the masses markedly.", "Coordinates of k are in the reciprocal axes of the conventional cell.", "The remaining notes are on the crystal's structure and ground state.", "r²SCAN puts Cu's and Ag's filled d levels too high, so such a compound's gap is typically 0.6 to 1.1 eV too narrow, and can close."], "caution": "Some of these results are doubtful; see the notes after them.", "structure": {"cell": {"a": 13.517, "b": 3.817, "c": 9.175, "beta": 119.58}, "sites": [["Cu", "4i", 0.4596, 0, 0.7171], ["Zr", "2a", 0, 0, 0], ["Sn", "4i", 0.1786, 0, 0.6498], ["S", "2d", 0, 0.5, 0.5], ["S", "4i", 0.152, 0, 0.3252], ["S", "4i", 0.3819, 0, 0.0329]], "relaxed_in": "r²SCAN", "starting_structure": "a calculated one, made by putting other elements into a structure from the Materials Project or the Crystallography Open Database and relaxing it with the learned potential PET-OMat"}, "values": {"electron_mass_mₑ": 0.55, "electron_masses_by_direction_mₑ": {"along b": 0.29, "at 14° from the normal to the bc plane": 0.55, "at 14° from c": 4.8}, "electron_density_of_states_mass_mₑ": 1.5, "effective_density_of_conduction_states_at_300_K_per_cm3": 4.5e+19, "conduction_bottom_at": "near k = (0, 0.48, 0)", "distance_to_the_next_conduction_band_eV": 0.43, "hole_mass_mₑ": 0.26, "hole_masses_by_direction_mₑ": {"at 9° from the normal to the bc plane": 0.16, "along b": 0.25, "at 9° from c": 0.81}, "hole_density_of_states_mass_mₑ": 0.3, "effective_density_of_valence_states_at_300_K_per_cm3": 4e+18, "valence_top_at": "zone-boundary point k = (1, 0, 0)", "distance_to_the_next_valence_band_eV": 0.73}, "ground_state": {"method": "r²SCAN", "program": "dft", "energy_above_hull_meV_per_atom": 52, "magnetic_order": "none"}, "notes_on_the_results": {"notes": ["The gap of these bands, 0.36 eV, is well under HSE06's with spin–orbit coupling, 0.70, so a light band's mass is probably too light."], "on_the_method": {"known_error": "These bands' gap is far from HSE06's, which our tests don't cover, and a light band's mass can then be off by a factor of two or more."}}, "run_times": {"this_property": ["r²SCAN single point with band energies, 5 runs (10 atoms, 108 k-points): from 10 s (bands at 85 k-points) to 15 s (bands at 288 k-points) on 16 vCPUs (AMD EPYC), summing to 63 s.", "r²SCAN single point with band energies (10 atoms, 108 k-points, bands at 1 k-point): 13 s on 4 vCPUs (AMD EPYC).", "BoltzTraP2, band interpolation and Boltzmann transport (10 atoms, 3 bands, 587 irreducible k-points): 7 s on 4 vCPUs (AMD EPYC).", "Together these used 18 vCPU-minutes."]}}